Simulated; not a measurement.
{"formula": "SrFeOsO6", "space_group": "P312", "property": "relaxed structure and formation energy", "method": {"name": "r²SCAN+U (U = 2.5 eV on Fe)", "program": "dft", "known_error": "On oxides and halides with a U in our tests, it missed measured formation enthalpies by 0.03 eV per atom and volumes by 1% on average. Its competing phases and elements may have used any of our builds. Put on one zero, their energies agreed within 0.13 meV per atom in nine of ten, but about one magnetic run in fifty ended in another state."}, "notes": ["A learned potential took the relaxation's first steps, and DFT finished it. No distortion of lower symmetry was looked for, except any that an order of spins or orbitals brings, so the crystal may be unstable against one.", "The values with spin–orbit coupling rest on a further run, with no atom moved and the spins started along c. All the others leave it out.", "The hull is built from a list of measured and predicted phases of these elements, in the same method. Most of those were relaxed by a learned potential and then loosely by DFT, which in a few left the potential's cell as it was.", "The energies of the metals with a U, and of O₂, F₂ and Cl₂, each have a shift that is fitted to measured formation enthalpies.", "The formation energy is relative to fcc Sr (ferromagnetic in r²SCAN, unlike the real metal; the moments lower that metal by about 8 meV per Sr atom), Fe's fitted energy, hcp Os and O₂'s fitted energy.", "Our list of phases has no other structure of this formula, so none was compared.", "The magnetic orders were compared without spin–orbit coupling, which is strong on Os, and can change which is lowest.", "r²SCAN+U can choose the wrong magnetic order, or give one to a crystal that really has none."], "caution": "Some of these results are doubtful; see the notes after them.", "values": {"formation_energy_eV_per_atom": -1.81, "energy_above_hull_meV_per_atom": 41, "band_gap_eV": 0.0, "states_at_fermi_level_per_eV_per_atom": 0.25, "unenhanced_sommerfeld_coefficient_mJ_per_K2_per_mol_of_atoms": 0.59, "density_g_per_cm3": 5.76, "volume_Å3_per_atom": 13.76, "magnetic_order": "ferrimagnetic", "kind_of_order_is_decided_in_this_method": false, "net_moment_μB_per_formula_unit": 4.0, "formation_energy_with_spin_orbit_eV_per_atom": -1.814, "band_gap_with_spin_orbit_eV": 0.0, "states_at_fermi_level_with_spin_orbit_per_eV_per_atom": 0.22, "dimensions_of_bonding": 3, "is_polar": false, "nearest_neighbours_Å": {"Os–O": 1.88, "Fe–O": 2.0, "Sr–O": 2.54}, "neighbours": {"Sr": "6 O at 2.54 Å [SrO₆ octahedron, angles 85 to 97°]", "Fe": "6 O at 2.00 Å [FeO₆ octahedron, angles 76 to 97°]", "Os": "6 O at 1.88 Å [OsO₆ octahedron, angles 82 to 97°]", "O": "1 Os at 1.88 Å, 1 Fe at 2.00 Å (Os–O–Fe 101°) and 1 Sr at 2.54 Å"}, "shortest_distances_of_other_pairs_Å": {"Fe–Os": 3.01, "Sr–Fe": 4.0, "Sr–Os": 4.0}, "lowest_mixture_of_other_formulas": [{"formula": "Sr2FeOsO6", "space_group": "I4/m", "share_of_atoms": 0.37, "formation_energy_eV_per_atom": -2.304, "structure_is_from": "our own calculations"}, {"formula": "SrOsO5", "space_group": "Pbcm", "share_of_atoms": 0.259, "formation_energy_eV_per_atom": -1.817, "structure_is_from": "our own calculations"}, {"formula": "Fe2O3", "space_group": "R-3c", "share_of_atoms": 0.185, "formation_energy_eV_per_atom": -1.703, "structure_is_from": "the Materials Project"}, {"formula": "OsO4", "space_group": "C2/c", "share_of_atoms": 0.185, "formation_energy_eV_per_atom": -1.141, "structure_is_from": "the Materials Project"}], "energy_above_that_mixture_meV_per_atom": 41}, "structure": {"cell": {"a": 5.206, "c": 5.274}, "sites": [["Sr", "1a", 0, 0, 0], ["Fe", "1d", "1/3", "2/3", 0.5], ["Os", "1f", "2/3", "1/3", 0.5], ["O", "6l", 0.3902, 0.0176, 0.7012]], "relaxed_in": "r²SCAN+U (U = 2.5 eV on Fe)", "before_relaxation": {"source": "a calculated one from the Alexandria database", "space_group": "P312", "cell": {"a": 5.258, "c": 5.349}, "sites": [["Sr", "1a", 0, 0, 0], ["Fe", "1d", "1/3", "2/3", 0.5], ["Os", "1f", "2/3", "1/3", 0.5], ["O", "6l", 0.3869, 0.017, 0.7004]]}}, "notes_on_the_results": {"notes": ["The states at the Fermi level are averaged over about 0.1 eV. Its bands overlap so little that this average may be what gives it most of them, so they and the Sommerfeld coefficient are only rough.", "Through its 6 O, Sr shares corners with 6 Fe and 6 Os. Through its 6 O, Fe shares edges with 3 Os, and corners with 6 Sr. Through its 6 O, Os shares edges with 3 Fe, and corners with 6 Sr.", "The relaxed crystal is itself among the listed phases, one from Alexandria.", "The magnetic order is undecided, since the lowest states are too close to rank with confidence.", "Occupations of the d shells' natural orbitals, out of 1 for each spin, with U = 2.5 eV on Fe: Fe, majority 1.00 × 3, 0.98 × 2 and minority 0.26 × 2, 0.10 × 2, 0.09.", "The electrons with a U may settle in several states, and this is the lowest that a search found in this cell.", "It has no gap, as the valence and conduction bands overlap, by at least 0.07 eV.", "With spin–orbit coupling it has no gap, as the valence and conduction bands, of both spins together, overlap by at least 0.17 eV. Without it there is none, as they overlap by at least 0.07 eV. The two overlaps come from different k-points, so a change in them needn't all be the coupling's.", "The crystal comes out as a metal with its U, which suits insulators: a U favours moments, and an order of charges or orbitals that would open a gap can be missed."]}, "run_times": {"relaxation_and_ground_state": ["The learned potential PET-OMat, first guess at the structure, which DFT may not use (9 atoms): 8 s on 4 vCPUs (Intel Xeon).", "r²SCAN+U single point, 16 runs: from 6 s (9 atoms, 150 k-points, light settings) to 20 s (9 atoms, 5×5×5 k-mesh, spin-polarised, light settings) on 4 vCPUs, summing to 3.5 min.", "r²SCAN+U single point, 7 runs (spin-polarised): from 10 s (18 atoms, 96 k-points, light settings) to 19 s (9 atoms, 10×10×10 k-mesh) on 16 vCPUs, summing to 98 s.", "r²SCAN+U search for the lowest filling of the orbitals, 2 runs (9 atoms, 3×3×3 k-mesh, spin-polarised, light settings): 12 to 18 s each on 4 vCPUs (AMD EPYC).", "r²SCAN+U relaxation, 7 runs (spin-polarised): from 13 s (18 atoms, 75 k-points, 5 steps) to 38 s (9 atoms, 720 k-points, 2 steps) on 16 vCPUs, summing to 3.1 min.", "r²SCAN+U single point with band energies, 5 runs (9 atoms, 720 k-points, spin-polarised): from 20 s (bands at 15 k-points) to 42 s (bands at 551 k-points) on 16 vCPUs, summing to 2.3 min.", "r²SCAN+U single point with density of states (9 atoms, 192 k-points, 1,536-point k-mesh for the density of states, spin-polarised): 20 s on 16 vCPUs (AMD EPYC).", "r²SCAN+U+SOC single point with density of states (9 atoms, 192 k-points, 1,536-point k-mesh for the density of states): 94 s on 16 vCPUs (AMD EPYC).", "r²SCAN+U+SOC single point with band energies (9 atoms, 192 k-points, bands at 19 k-points): 29 s on 16 vCPUs (AMD EPYC).", "Together these used 2.8 vCPU-hours."]}}